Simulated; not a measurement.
{"material": "amorphous SiO₂/largely crystalline HfO₂ with an oxide layer of 50% Nb and 50% Zr", "family": "dipole layers between amorphous silica and largely crystalline hafnia", "design": {"dopant": "Nb", "codopant": "Zr", "share": 50}, "added_cations_1e14_per_cm2": {"Nb": 3.63, "Zr": 3.63}, "method": "Learned potentials made this structure. NEP89 quenched the two films, and PET-MAD relaxed them, and then, with every mass set to 25 u, melted the middle of the stack at 5000 K, held it at 3200 K for 4.5 ps, cooled it to 1400 K in 9 ps and then to 100 K, and relaxed it. r²SCAN at 500 eV (PAW, Γ point, dipole correction) then relaxed it for up to 12 steps, towards 0.12 eV/Å. Atoms tagged 0 stayed where the potentials put them, and those tagged 2 moved as one body. The undoped stacks' and crystalline oxides' values were calculated beforehand in the DFT code, with the same PAW files. A threshold shift is the vacuum step of a blank, which is the same stack with a layer of HfO₂, less this stack's.", "check_against_measurements": "This method missed its check: for six elements, differences between mean shifts were 0.32 V off, where 0.25 was allowed and predicting no change gives 0.44. That supports a large change's direction, and not its size. The other quantities are unchecked. No measured shift was compared for Nb. No measured shift was compared for Zr.", "limits": "There is no silicon channel, gate metal or fixed charge, and the layer was put at the interface by hand. The potentials have no explicit long-range electrostatics. PET-MAD's energies favour large dipoles more than r²SCAN's do, so it probably exaggerates differences between layers. The slab's free faces can set its gap. The melt's height is fixed by an assumed volume for each oxide, which the added thickness mostly repeats.", "note": "This is one small glass. Its step scatters from glass to glass by 0.6 to 1.2 V, depending on the layer, so only the mean of many is a prediction. A state's shares are as the DFT code divides it among the atoms, and another division would give other shares.", "zero_of_the_shifts": "The blank only adds HfO₂ to HfO₂, which should shift nothing, yet its vacuum step lies 0.26 ± 0.05 V from that of the stack with no layer, for an unknown cause. So the zero of these shifts is unsure by about that much, and those from the blank were mostly more negative than the measured ones. This layer's mean shift is negative from the blank and positive from the stack with no layer, so the calculation doesn't show which way it moves a threshold.", "threshold_shift_of_all_cells_V": {"mean": -0.132, "standard_error": 0.067, "cells": 126, "mean_from_the_stack_with_no_layer": 0.133}, "r2SCAN": {"vacuum_step_hafnia_less_silica_eV": 0.659, "slab_gap_eV": 2.473, "highest_filled_state_shares": {"O": 0.94, "Si": 0.0, "Hf": 0.04, "Nb": 0.0, "Zr": 0.01}, "lowest_empty_state_shares": {"O": 0.47, "Si": 0.44, "Hf": 0.0, "Nb": 0.09, "Zr": 0.0}, "threshold_shift_V": -2.247, "largest_force_left_eV_per_angstrom": 0.075, "dopants": {"Nb": {"effective_coordination_number": 4.28, "oxygen_bond_angstrom": 1.882, "share_of_its_oxygens_on_Si": 0.28, "share_of_its_oxygens_on_Hf": 0.56}, "Zr": {"effective_coordination_number": 5.64, "oxygen_bond_angstrom": 2.102, "share_of_its_oxygens_on_Si": 0.17, "share_of_its_oxygens_on_Hf": 0.7}}, "Si_O_Si_bridges": 43, "oxygens_on_one_Si": 9, "O_O_bonds": 0}, "structure_from_the_learned_potentials": {"cell_angstrom": [10.5, 10.5, 30.0], "elements": "O Si O O Si O O O O O O O Si Si O O Si Si O O Si O O O O O O Si Si O Si Si O Si Si Si O Si O O O Si Si O O O O O Si Si O O Si Si O O O O O O Si O O O O Si O O O O Si O O O O Hf O O Hf O O O O O O O Hf O O O O O O Hf O O O O Hf O O O Hf Hf O O Hf Hf O O O O O O O O Hf O Hf O Hf Hf O Hf O Hf O Hf O Hf Hf O Hf O O Hf O Hf Hf O O Hf O Hf O O O Nb O Nb O O O Zr Nb O O O O Zr Zr Nb Zr O O O O O O O", "tags": "11101010001001110000010010011111101100010101111100010010000101001011001012222211221111222121212211221211112221111112122212222121211121212221121111111111111111111111111111", "positions_angstrom": [[2.607, 5.48, 10.63], [1.168, 8.267, 13.628], [9.94, 3.607, 10.007], [10.174, 3.996, 5.473], [5.995, 0.36, 15.373], [6.128, 1.006, 5.951], [5.516, 1.462, 10.34], [4.032, 7.667, 8.574], [0.287, 7.834, 7.789], [8.171, 8.088, 8.138], [3.565, 0.786, 11.891], [9.475, 1.37, 5.864], [5.433, 10.312, 6.845], [3.564, 4.457, 9.796], [9.871, 8.853, 10.14], [10.238, 0.946, 11.03], [9.619, 8.668, 8.539], [2.504, 10.096, 7.107], [2.319, 4.42, 5.851], [2.261, 8.677, 6.305], [0.765, 8.012, 6.244], [6.828, 6.788, 10.227], [1.303, 0.606, 6.734], [10.314, 9.224, 5.634], [8.582, 9.713, 12.249], [5.412, 8.695, 6.528], [7.575, 3.194, 5.775], [2.936, 6.822, 11.544], [4.974, 0.223, 11.221], [5.098, 4.748, 10.214], [7.24, 9.63, 13.121], [9.231, 2.209, 10.622], [8.476, 2.713, 11.974], [4.936, 7.294, 7.27], [5.82, 5.895, 11.166], [3.05, 2.27, 11.842], [6.409, 2.52, 8.077], [6.594, 1.3, 9.138], [6.242, 6.45, 7.717], [3.067, 2.997, 10.458], [8.523, 5.543, 8.697], [9.993, 9.837, 11.46], [10.264, 0.127, 6.518], [8.086, 1.438, 9.73], [5.05, 1.443, 14.47], [7.771, 7.638, 18.851], [6.663, 8.175, 13.493], [6.062, 10.371, 12.289], [9.132, 2.937, 6.181], [0.816, 5.0, 6.105], [6.099, 10.469, 8.328], [2.445, 8.037, 10.594], [6.217, 2.586, 6.452], [9.75, 4.507, 8.571], [2.156, 7.107, 12.911], [9.269, 3.171, 7.785], [0.504, 5.069, 7.703], [4.152, 6.164, 6.394], [0.719, 6.55, 5.541], [4.59, 9.457, 10.354], [3.755, 4.588, 6.624], [4.564, 6.776, 11.744], [2.544, 9.824, 8.699], [3.454, 4.271, 8.188], [0.68, 9.345, 12.448], [7.463, 6.754, 8.71], [6.605, 5.118, 12.348], [6.408, 1.205, 16.643], [3.888, 0.28, 6.704], [4.923, 3.544, 6.126], [3.389, 8.764, 9.548], [9.679, 10.195, 7.981], [1.338, 7.843, 20.152], [2.8, 2.435, 22.507], [0.075, 2.426, 22.702], [4.204, 7.676, 22.997], [2.833, 0.678, 24.458], [8.084, 0.678, 24.458], [10.427, 4.143, 19.301], [9.001, 2.672, 18.826], [0.068, 5.923, 22.706], [8.078, 4.177, 24.473], [3.54, 5.209, 18.475], [9.433, 1.205, 16.953], [2.643, 2.88, 13.218], [6.482, 2.252, 18.932], [9.451, 4.173, 22.997], [2.828, 4.175, 24.468], [0.394, 0.671, 24.517], [9.054, 4.456, 16.625], [2.792, 5.92, 22.51], [8.859, 5.562, 19.085], [8.042, 5.921, 22.512], [7.494, 6.187, 20.532], [8.051, 2.437, 22.512], [0.075, 9.421, 22.698], [9.144, 0.751, 20.712], [0.946, 5.843, 18.788], [1.542, 2.426, 24.09], [8.081, 7.674, 24.463], [6.508, 9.809, 18.864], [5.64, 7.681, 24.527], [5.452, 8.026, 19.063], [10.403, 0.802, 18.658], [3.909, 3.811, 15.978], [9.317, 3.964, 20.97], [4.204, 4.177, 22.997], [6.793, 2.429, 24.094], [5.321, 9.426, 22.705], [6.711, 4.193, 20.602], [1.457, 4.2, 20.67], [1.113, 2.543, 18.762], [9.142, 7.624, 20.905], [3.969, 4.225, 20.818], [5.926, 6.031, 19.162], [0.39, 7.674, 24.522], [5.279, 4.053, 19.108], [5.644, 0.677, 24.52], [9.456, 7.672, 22.994], [5.637, 4.177, 24.526], [7.97, 9.428, 20.345], [4.21, 0.679, 22.993], [2.829, 7.674, 24.465], [6.788, 5.926, 24.097], [5.326, 2.43, 22.704], [7.856, 2.466, 20.492], [5.318, 5.929, 22.711], [2.496, 9.467, 20.164], [2.799, 9.424, 22.509], [2.536, 5.92, 20.196], [7.613, 6.015, 17.405], [1.992, 9.026, 14.814], [1.541, 9.421, 24.089], [4.45, 6.4, 14.985], [8.051, 9.424, 22.51], [2.505, 2.428, 20.337], [0.387, 4.173, 24.523], [9.461, 0.673, 22.992], [6.791, 9.426, 24.091], [1.433, 0.642, 20.408], [6.463, 7.968, 20.865], [1.537, 5.921, 24.094], [6.556, 4.271, 17.44], [3.201, 5.766, 16.552], [1.463, 5.383, 15.815], [3.963, 0.631, 20.863], [3.135, 7.65, 17.175], [7.941, 4.0, 13.281], [3.869, 7.637, 20.485], [3.532, 2.36, 15.012], [5.072, 9.508, 15.581], [2.766, 1.136, 16.043], [5.983, 7.468, 17.061], [10.045, 7.464, 18.944], [5.319, 0.763, 19.442], [1.486, 9.953, 18.045], [7.509, 3.084, 14.756], [9.452, 4.855, 13.7], [9.521, 7.068, 16.975], [2.797, 9.5, 16.609], [10.104, 5.888, 15.446], [5.92, 7.46, 15.166], [7.98, 2.606, 16.916], [7.379, 6.286, 15.31], [4.043, 9.716, 18.709], [7.322, 10.475, 14.5], [6.571, 0.71, 20.873], [9.561, 9.465, 19.004], [4.02, 2.288, 18.952], [10.421, 7.473, 14.219]]}, "structure_after_r2SCAN": {"cell_angstrom": [10.5, 10.5, 30.0], "elements": "O Si O O Si O O O O O O O Si Si O O Si Si O O Si O O O O O O Si Si O Si Si O Si Si Si O Si O O O Si Si O O O O O Si Si O O Si Si O O O O O O Si O O O O Si O O O O Si O O O O Hf O O Hf O O O O O O O Hf O O O O O O Hf O O O O Hf O O O Hf Hf O O Hf Hf O O O O O O O O Hf O Hf O Hf Hf O Hf O Hf O Hf O Hf Hf O Hf O O Hf O Hf Hf O O Hf O Hf O O O Nb O Nb O O O Zr Nb O O O O Zr Zr Nb Zr O O O O O O O", "tags": "11101010001001110000010010011111101100010101111100010010000101001011001012222211221111222121212211221211112221111112122212222121211121212221121111111111111111111111111111", "positions_angstrom": [[2.597, 5.461, 10.626], [1.188, 8.338, 13.55], [9.953, 3.618, 9.989], [10.174, 3.996, 5.473], [5.996, 0.446, 15.259], [6.128, 1.006, 5.951], [5.473, 1.481, 10.288], [4.032, 7.667, 8.574], [0.287, 7.834, 7.789], [8.171, 8.088, 8.138], [3.546, 0.799, 11.861], [9.475, 1.37, 5.864], [5.433, 10.312, 6.845], [3.556, 4.446, 9.796], [9.883, 8.857, 10.124], [10.284, 0.982, 10.944], [9.619, 8.668, 8.539], [2.504, 10.096, 7.107], [2.319, 4.42, 5.851], [2.261, 8.677, 6.305], [0.765, 8.012, 6.244], [6.819, 6.804, 10.209], [1.303, 0.606, 6.734], [10.314, 9.224, 5.634], [8.634, 9.814, 12.196], [5.412, 8.695, 6.528], [7.575, 3.194, 5.775], [2.924, 6.816, 11.518], [4.956, 0.25, 11.2], [5.092, 4.752, 10.188], [7.282, 9.716, 13.048], [9.235, 2.216, 10.596], [8.466, 2.719, 11.926], [4.936, 7.294, 7.27], [5.806, 5.905, 11.139], [2.985, 2.265, 11.8], [6.409, 2.52, 8.077], [6.594, 1.3, 9.138], [6.242, 6.45, 7.717], [3.044, 2.981, 10.411], [8.523, 5.543, 8.697], [10.038, 9.885, 11.412], [10.264, 0.127, 6.518], [8.088, 1.431, 9.708], [5.087, 1.538, 14.33], [7.915, 7.754, 18.648], [6.719, 8.245, 13.345], [6.108, 10.456, 12.208], [9.132, 2.937, 6.181], [0.816, 5.0, 6.105], [6.099, 10.469, 8.328], [2.412, 8.005, 10.54], [6.217, 2.586, 6.452], [9.75, 4.507, 8.571], [2.167, 7.142, 12.877], [9.269, 3.171, 7.785], [0.504, 5.069, 7.703], [4.152, 6.164, 6.394], [0.719, 6.55, 5.541], [4.574, 9.455, 10.364], [3.755, 4.588, 6.624], [4.553, 6.795, 11.687], [2.544, 9.824, 8.699], [3.454, 4.271, 8.188], [0.759, 9.425, 12.355], [7.463, 6.754, 8.71], [6.597, 5.136, 12.306], [6.373, 1.272, 16.556], [3.888, 0.28, 6.704], [4.923, 3.544, 6.126], [3.383, 8.76, 9.552], [9.679, 10.195, 7.981], [1.498, 7.959, 19.96], [2.985, 2.568, 22.293], [0.259, 2.56, 22.488], [4.389, 7.809, 22.783], [3.017, 0.811, 24.244], [8.269, 0.812, 24.244], [10.591, 4.274, 19.078], [9.156, 2.827, 18.625], [0.253, 6.056, 22.492], [8.263, 4.31, 24.259], [3.689, 5.328, 18.306], [9.463, 1.272, 16.802], [2.626, 2.919, 13.163], [6.665, 2.388, 18.717], [9.636, 4.306, 22.783], [3.013, 4.308, 24.254], [0.578, 0.805, 24.303], [9.155, 4.532, 16.441], [2.977, 6.054, 22.296], [9.014, 5.686, 18.88], [8.226, 6.054, 22.298], [7.66, 6.303, 20.343], [8.236, 2.57, 22.298], [0.26, 9.554, 22.484], [9.316, 0.89, 20.463], [1.11, 5.972, 18.549], [1.727, 2.559, 23.875], [8.266, 7.807, 24.248], [6.651, 9.906, 18.663], [5.825, 7.814, 24.313], [5.588, 8.14, 18.895], [10.508, 0.923, 18.5], [3.981, 3.919, 15.857], [9.488, 4.102, 20.754], [4.389, 4.31, 22.783], [6.978, 2.562, 23.88], [5.506, 9.559, 22.491], [6.87, 4.318, 20.403], [1.62, 4.332, 20.443], [1.254, 2.642, 18.572], [9.306, 7.747, 20.685], [4.129, 4.351, 20.617], [6.085, 6.159, 18.971], [0.575, 7.808, 24.308], [5.423, 4.186, 18.935], [5.829, 0.81, 24.306], [9.641, 7.805, 22.78], [5.822, 4.31, 24.312], [8.116, 9.547, 20.144], [4.395, 0.812, 22.779], [3.014, 7.807, 24.25], [6.973, 6.06, 23.883], [5.51, 2.563, 22.49], [8.022, 2.611, 20.294], [5.502, 6.062, 22.497], [2.649, 9.586, 20.014], [2.984, 9.558, 22.295], [2.679, 6.054, 20.012], [7.73, 6.131, 17.231], [2.023, 9.106, 14.703], [1.726, 9.555, 23.875], [4.508, 6.467, 14.838], [8.236, 9.558, 22.296], [2.664, 2.552, 20.137], [0.572, 4.306, 24.309], [9.646, 0.807, 22.778], [6.976, 9.559, 23.877], [1.6, 0.763, 20.228], [6.629, 8.09, 20.668], [1.722, 6.054, 23.879], [6.658, 4.404, 17.247], [3.253, 5.864, 16.408], [1.544, 5.457, 15.604], [4.144, 0.759, 20.638], [3.216, 7.736, 17.033], [7.966, 4.046, 13.212], [4.032, 7.768, 20.302], [3.58, 2.454, 14.926], [5.083, 9.589, 15.42], [2.839, 1.234, 15.969], [6.096, 7.59, 16.878], [10.191, 7.591, 18.735], [5.48, 0.883, 19.206], [1.579, 10.046, 17.875], [7.546, 3.134, 14.681], [9.503, 4.887, 13.526], [9.633, 7.153, 16.769], [2.899, 9.592, 16.48], [10.174, 5.933, 15.276], [5.988, 7.51, 15.011], [8.028, 2.677, 16.808], [7.448, 6.333, 15.116], [4.17, 9.84, 18.502], [7.348, 10.548, 14.427], [6.734, 0.841, 20.642], [9.691, 9.571, 18.797], [4.181, 2.418, 18.749], [10.403, 7.562, 14.062]]}, "run_times": ["melt and quench of 2 cells with the learned potential PET-MAD, 64 runs (170 atoms): 2,002 to 7,638 s each on 4 vCPUs (AMD EPYC, Intel Xeon).", "r²SCAN relaxation, 128 runs (170 atoms): 120 to 1,322 s each on 16 vCPUs (AMD EPYC, Intel Xeon).", "HSE06 single point, 4 runs (170 atoms): 693 to 792 s each on 16 vCPUs (AMD EPYC)."]}